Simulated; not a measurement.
{"material": "amorphous Al₀.₉Sr₀.₁O₁.₄₅ on GaN", "family": "amorphous insulators on GaN and silicon carbide", "design": {"channel": "GaN", "host": "Al", "guest": "Sr", "share": 0.1, "nitrogen": 0}, "what": "one periodic stack of amorphous Al₀.₉Sr₀.₁O₁.₄₅ and GaN(0001), with two interfaces", "formula": "Al46Ga120Sr5H18N120O83", "method": "Quenched from the melt with the learned potential PET-MAD, and partly relaxed in r²SCAN with the channel's inner planes held. The barriers use this stack's line-up, HSE06 edges for the channel, and dielectric-dependent PBE0 edges for the vibrating glass. The channel is two mirrored halves, whose backs are capped with hydrogen and face each other across a gap.", "check_against_measurements": {"summary": "Barriers for holes were compared with 18 photoemission values from three groups, mostly of simple oxides on GaN. A change of insulator within one group's values was 0.63 eV off, against 1.03 eV for predicting no change, but among the metal oxides alone it was hardly better than predicting no change. Barriers for electrons failed the same check (1.6 eV off, no better than no change), and oxynitrides, the interface's own dipole and the other properties are unchecked.", "properties": {"barrier for holes": {"bar": "missed, with an error in a change of 0.63 eV, where 0.5 was allowed and predicting no change gives 1.03", "least_change_taken_as_resolved": "0.65 eV"}}, "failed": {"barrier for electrons": "an error in a change of 1.63 eV, against a bar of 0.50 and 1.60 for predicting no change"}}, "known_limit": "Against 12 measured cases on GaN and SiC, ten of this method's conduction edges were within about 0.8 eV, as often high as low. MgO's was about 3 eV too low, and that of an oxide of Al and Ti 1.5 eV too high. So a change in the barrier for electrons between insulators was no better than predicting none.", "caveats": ["By our own rule, a cell is partly crystallised if its cations' strongest Bragg peak is over half a perfect crystal's. Glassy ones have 0.15 to 0.4 of it, and some lie between.", "The hybrid's gaps of these glasses can miss those of real films by about 2 eV either way. Silica's is 9.9 eV against a measured 8.9 (Afanas'ev and Stesmans, 2000), and MgO's barriers on GaN are 2.3 eV for holes and 0.1 for electrons, against a measured 1.2 and 2.8 (Supardan and colleagues, 2019)."], "against_photoemission": "This very pair wasn't compared. In the check's Al₂O₃ on GaN, the insulator's conduction edge over the channel's valence edge is 0.13 eV above the median of 3 series of measurements (whose values span 0.8 eV), and the barrier for holes is within 0.1 eV of the median of 2 series of measurements (whose values span 0.8 eV). This design may miss by another amount.", "quench_ps": 13.8, "partly_crystallised": false, "strongest_bragg_peak_of_the_cations": 0.202, "barriers_ev": {"electrons": 2.676, "holes": 1.328}, "r2scan_gap_at_one_k_point_ev": 2.043, "largest_force_left_ev_angstrom": 0.09, "structure_from_learned_potential": {"lattice_angstrom": [[9.567, 5.524, 0.0], [-9.567, 5.524, 0.0], [0.0, 0.0, 46.04]], "sites_fractional": [["Ga", 0.0014, 0.5039, 0.6057], ["Ga", 0.1695, 0.8338, 0.607], ["Ga", 0.0073, 0.003, 0.6087], ["Ga", 0.1577, 0.3325, 0.6101], ["Ga", 0.3343, 0.6724, 0.6102], ["Ga", 0.336, 0.18, 0.6099], ["Ga", 0.5041, 0.5108, 0.6089], ["Ga", 0.6726, 0.8416, 0.6131], ["Ga", 0.499, 0.0023, 0.6097], ["Ga", 0.6631, 0.3354, 0.6079], ["Ga", 0.8378, 0.6758, 0.6077], ["Ga", 0.8328, 0.1721, 0.6103], ["N", 0.1708, 0.6691, 0.5933], ["N", 0.3355, 0.0089, 0.5967], ["N", 0.168, 0.1729, 0.5949], ["N", 0.33, 0.5015, 0.5977], ["N", 0.5045, 0.8376, 0.5968], ["N", 0.5014, 0.3425, 0.5945], ["N", 0.6703, 0.6771, 0.5953], ["N", 0.8379, 0.0061, 0.5977], ["N", 0.6652, 0.1681, 0.5954], ["N", 0.8312, 0.5037, 0.5957], ["N", 0.0044, 0.8376, 0.5936], ["N", 0.9959, 0.3331, 0.5941], ["Ga", 0.1679, 0.6671, 0.5519], ["Ga", 0.3341, 0.0019, 0.5534], ["Ga", 0.167, 0.1675, 0.5529], ["Ga", 0.3323, 0.4999, 0.5539], ["Ga", 0.5012, 0.8336, 0.5538], ["Ga", 0.4997, 0.3343, 0.5526], ["Ga", 0.6671, 0.6686, 0.5531], ["Ga", 0.8335, 0.0003, 0.5541], ["Ga", 0.6667, 0.1665, 0.553], ["Ga", 0.8326, 0.5005, 0.5527], ["Ga", 0.0006, 0.8341, 0.5521], ["Ga", 0.9995, 0.3322, 0.5524], ["N", 0.0, 0.5, 0.5391], ["N", 0.1667, 0.8333, 0.5391], ["N", 0.0, 0.0, 0.5391], ["N", 0.1667, 0.3333, 0.5391], ["N", 0.3333, 0.6667, 0.5391], ["N", 0.3333, 0.1667, 0.5391], ["N", 0.5, 0.5, 0.5391], ["N", 0.6667, 0.8333, 0.5391], ["N", 0.5, 0.0, 0.5391], ["N", 0.6667, 0.3333, 0.5391], ["N", 0.8333, 0.6667, 0.5391], ["N", 0.8333, 0.1667, 0.5391], ["Ga", 0.0, 0.5, 0.4966], ["Ga", 0.1667, 0.8333, 0.4966], ["Ga", 0.0, 0.0, 0.4966], ["Ga", 0.1667, 0.3333, 0.4966], ["Ga", 0.3333, 0.6667, 0.4966], ["Ga", 0.3333, 0.1667, 0.4966], ["Ga", 0.5, 0.5, 0.4966], ["Ga", 0.6667, 0.8333, 0.4966], ["Ga", 0.5, 0.0, 0.4966], ["Ga", 0.6667, 0.3333, 0.4966], ["Ga", 0.8333, 0.6667, 0.4966], ["Ga", 0.8333, 0.1667, 0.4966], ["N", 0.1667, 0.6667, 0.4827], ["N", 0.3333, 1.0, 0.4827], ["N", 0.1667, 0.1667, 0.4827], ["N", 0.3333, 0.5, 0.4827], ["N", 0.5, 0.8333, 0.4827], ["N", 0.5, 0.3333, 0.4827], ["N", 0.6667, 0.6667, 0.4827], ["N", 0.8333, 1.0, 0.4827], ["N", 0.6667, 0.1667, 0.4827], ["N", 0.8333, 0.5, 0.4827], ["N", 0.0, 0.8333, 0.4827], ["N", 1.0, 0.3333, 0.4827], ["Ga", 0.1667, 0.6667, 0.4402], ["Ga", 0.3333, 1.0, 0.4402], ["Ga", 0.1667, 0.1667, 0.4402], ["Ga", 0.3333, 0.5, 0.4402], ["Ga", 0.5, 0.8333, 0.4402], ["Ga", 0.5, 0.3333, 0.4402], ["Ga", 0.6667, 0.6667, 0.4402], ["Ga", 0.8333, 1.0, 0.4402], ["Ga", 0.6667, 0.1667, 0.4402], ["Ga", 0.8333, 0.5, 0.4402], ["Ga", 0.0, 0.8333, 0.4402], ["Ga", 1.0, 0.3333, 0.4402], ["N", 0.0, 0.5, 0.4263], ["N", 0.1667, 0.8333, 0.4263], ["N", 0.0, 0.0, 0.4263], ["N", 0.1667, 0.3333, 0.4263], ["N", 0.3333, 0.6667, 0.4263], ["N", 0.3333, 0.1667, 0.4263], ["N", 0.5, 0.5, 0.4263], ["N", 0.6667, 0.8333, 0.4263], ["N", 0.5, 0.0, 0.4263], ["N", 0.6667, 0.3333, 0.4263], ["N", 0.8333, 0.6667, 0.4263], ["N", 0.8333, 0.1667, 0.4263], ["Ga", 0.0, 0.5, 0.3838], ["Ga", 0.1667, 0.8333, 0.3838], ["Ga", 0.0, 0.0, 0.3838], ["Ga", 0.1667, 0.3333, 0.3838], ["Ga", 0.3333, 0.6667, 0.3838], ["Ga", 0.3333, 0.1667, 0.3838], ["Ga", 0.5, 0.5, 0.3838], ["Ga", 0.6667, 0.8333, 0.3838], ["Ga", 0.5, 0.0, 0.3838], ["Ga", 0.6667, 0.3333, 0.3838], ["Ga", 0.8333, 0.6667, 0.3838], ["Ga", 0.8333, 0.1667, 0.3838], ["N", 0.1667, 0.6667, 0.3699], ["N", 0.3333, 1.0, 0.3699], ["N", 0.1667, 0.1667, 0.3699], ["N", 0.3333, 0.5, 0.3699], ["N", 0.5, 0.8333, 0.3699], ["N", 0.5, 0.3333, 0.3699], ["N", 0.6667, 0.6667, 0.3699], ["N", 0.8333, 1.0, 0.3699], ["N", 0.6667, 0.1667, 0.3699], ["N", 0.8333, 0.5, 0.3699], ["N", 0.0, 0.8333, 0.3699], ["N", 1.0, 0.3333, 0.3699], ["H", 0.3333, 1.0, 0.3477], ["H", 0.1667, 0.1667, 0.3477], ["H", 0.3333, 0.5, 0.3477], ["H", 0.5, 0.8333, 0.3477], ["H", 0.6667, 0.6667, 0.3477], ["H", 0.6667, 0.1667, 0.3477], ["H", 0.8333, 0.5, 0.3477], ["H", 0.0, 0.8333, 0.3477], ["H", 1.0, 0.3333, 0.3477], ["Ga", 0.0033, 0.4987, 0.002], ["Ga", 0.1667, 0.8335, 0.0072], ["Ga", 0.9922, 0.9938, 0.0014], ["Ga", 0.1765, 0.3328, 0.9996], ["Ga", 0.3329, 0.6667, 0.9993], ["Ga", 0.3329, 0.1662, 0.9991], ["Ga", 0.4937, 0.4905, 0.9947], ["Ga", 0.6611, 0.8252, 0.0005], ["Ga", 0.5019, 0.998, 0.0013], ["Ga", 0.6695, 0.3367, 1.0], ["Ga", 0.83, 0.6614, 0.0007], ["Ga", 0.8321, 0.1652, 0.003], ["N", 0.1678, 0.667, 0.0144], ["N", 0.334, 0.0001, 0.014], ["N", 0.1628, 0.1579, 0.0138], ["N", 0.3385, 0.5061, 0.0137], ["N", 0.4972, 0.8307, 0.0146], ["N", 0.4997, 0.3315, 0.0132], ["N", 0.6609, 0.6579, 0.0133], ["N", 0.8262, 0.9954, 0.0151], ["N", 0.6653, 0.1679, 0.0143], ["N", 0.8376, 0.5001, 0.015], ["N", 0.9979, 0.8298, 0.0143], ["N", 0.006, 0.3312, 0.0141], ["Ga", 0.1675, 0.6653, 0.0575], ["Ga", 0.3352, 0.0023, 0.0572], ["Ga", 0.1665, 0.1659, 0.0562], ["Ga", 0.3356, 0.5013, 0.0558], ["Ga", 0.4998, 0.8324, 0.0566], ["Ga", 0.5003, 0.3346, 0.0556], ["Ga", 0.6643, 0.6643, 0.0556], ["Ga", 0.8317, 0.9989, 0.0571], ["Ga", 0.6664, 0.1675, 0.0568], ["Ga", 0.8335, 0.5, 0.0569], ["Ga", 0.998, 0.8327, 0.0574], ["Ga", 0.0019, 0.3329, 0.0567], ["N", 0.0, 0.5, 0.0703], ["N", 0.1667, 0.8333, 0.0703], ["N", 0.0, 0.0, 0.0703], ["N", 0.1667, 0.3333, 0.0703], ["N", 0.3333, 0.6667, 0.0703], ["N", 0.3333, 0.1667, 0.0703], ["N", 0.5, 0.5, 0.0703], ["N", 0.6667, 0.8333, 0.0703], ["N", 0.5, 0.0, 0.0703], ["N", 0.6667, 0.3333, 0.0703], ["N", 0.8333, 0.6667, 0.0703], ["N", 0.8333, 0.1667, 0.0703], ["Ga", 0.0, 0.5, 0.1128], ["Ga", 0.1667, 0.8333, 0.1128], ["Ga", 0.0, 0.0, 0.1128], ["Ga", 0.1667, 0.3333, 0.1128], ["Ga", 0.3333, 0.6667, 0.1128], ["Ga", 0.3333, 0.1667, 0.1128], ["Ga", 0.5, 0.5, 0.1128], ["Ga", 0.6667, 0.8333, 0.1128], ["Ga", 0.5, 0.0, 0.1128], ["Ga", 0.6667, 0.3333, 0.1128], ["Ga", 0.8333, 0.6667, 0.1128], ["Ga", 0.8333, 0.1667, 0.1128], ["N", 0.1667, 0.6667, 0.1267], ["N", 0.3333, 1.0, 0.1267], ["N", 0.1667, 0.1667, 0.1267], ["N", 0.3333, 0.5, 0.1267], ["N", 0.5, 0.8333, 0.1267], ["N", 0.5, 0.3333, 0.1267], ["N", 0.6667, 0.6667, 0.1267], ["N", 0.8333, 1.0, 0.1267], ["N", 0.6667, 0.1667, 0.1267], ["N", 0.8333, 0.5, 0.1267], ["N", 0.0, 0.8333, 0.1267], ["N", 1.0, 0.3333, 0.1267], ["Ga", 0.1667, 0.6667, 0.1692], ["Ga", 0.3333, 1.0, 0.1692], ["Ga", 0.1667, 0.1667, 0.1692], ["Ga", 0.3333, 0.5, 0.1692], ["Ga", 0.5, 0.8333, 0.1692], ["Ga", 0.5, 0.3333, 0.1692], ["Ga", 0.6667, 0.6667, 0.1692], ["Ga", 0.8333, 1.0, 0.1692], ["Ga", 0.6667, 0.1667, 0.1692], ["Ga", 0.8333, 0.5, 0.1692], ["Ga", 0.0, 0.8333, 0.1692], ["Ga", 1.0, 0.3333, 0.1692], ["N", 0.0, 0.5, 0.1831], ["N", 0.1667, 0.8333, 0.1831], ["N", 0.0, 0.0, 0.1831], ["N", 0.1667, 0.3333, 0.1831], ["N", 0.3333, 0.6667, 0.1831], ["N", 0.3333, 0.1667, 0.1831], ["N", 0.5, 0.5, 0.1831], ["N", 0.6667, 0.8333, 0.1831], ["N", 0.5, 0.0, 0.1831], ["N", 0.6667, 0.3333, 0.1831], ["N", 0.8333, 0.6667, 0.1831], ["N", 0.8333, 0.1667, 0.1831], ["Ga", 0.0, 0.5, 0.2256], ["Ga", 0.1667, 0.8333, 0.2256], ["Ga", 0.0, 0.0, 0.2256], ["Ga", 0.1667, 0.3333, 0.2256], ["Ga", 0.3333, 0.6667, 0.2256], ["Ga", 0.3333, 0.1667, 0.2256], ["Ga", 0.5, 0.5, 0.2256], ["Ga", 0.6667, 0.8333, 0.2256], ["Ga", 0.5, 0.0, 0.2256], ["Ga", 0.6667, 0.3333, 0.2256], ["Ga", 0.8333, 0.6667, 0.2256], ["Ga", 0.8333, 0.1667, 0.2256], ["N", 0.1667, 0.6667, 0.2395], ["N", 0.3333, 1.0, 0.2395], ["N", 0.1667, 0.1667, 0.2395], ["N", 0.3333, 0.5, 0.2395], ["N", 0.5, 0.8333, 0.2395], ["N", 0.5, 0.3333, 0.2395], ["N", 0.6667, 0.6667, 0.2395], ["N", 0.8333, 1.0, 0.2395], ["N", 0.6667, 0.1667, 0.2395], ["N", 0.8333, 0.5, 0.2395], ["N", 0.0, 0.8333, 0.2395], ["N", 1.0, 0.3333, 0.2395], ["H", 0.3333, 1.0, 0.2617], ["H", 0.1667, 0.1667, 0.2617], ["H", 0.3333, 0.5, 0.2617], ["H", 0.5, 0.8333, 0.2617], ["H", 0.6667, 0.6667, 0.2617], ["H", 0.6667, 0.1667, 0.2617], ["H", 0.8333, 0.5, 0.2617], ["H", 0.0, 0.8333, 0.2617], ["H", 1.0, 0.3333, 0.2617], ["O", 0.6143, 0.1054, 0.7553], ["O", 0.8128, 0.2, 0.6506], ["O", 0.4263, 0.4745, 0.8611], ["O", 0.7266, 0.3738, 0.9613], ["Al", 0.0877, 0.8792, 0.8396], ["Al", 0.9143, 0.5024, 0.8901], ["Al", 0.6275, 0.2633, 0.8897], ["O", 0.9316, 0.5044, 0.798], ["Al", 0.156, 0.0154, 0.7226], ["Al", 0.5241, 0.3792, 0.6656], ["Al", 0.8556, 0.3134, 0.7957], ["O", 0.3272, 0.5277, 0.7406], ["Al", 0.029, 0.8345, 0.6624], ["Al", 0.5646, 0.1696, 0.8343], ["Al", 0.7484, 0.1999, 0.7274], ["O", 0.7802, 0.022, 0.8623], ["O", 0.2527, 0.204, 0.8435], ["Al", 0.8232, 0.728, 0.8824], ["O", 0.2544, 0.4885, 0.7923], ["O", 0.0348, 0.0256, 0.7483], ["Al", 0.7042, 0.9022, 0.6923], ["O", 0.0692, 0.8751, 0.6987], ["O", 0.2612, 0.7783, 0.6967], ["Al", 0.2299, 0.3662, 0.7654], ["Al", 0.0, 0.1356, 0.7263], ["Al", 0.6783, 0.9149, 0.8922], ["Sr", 0.088, 0.085, 0.887], ["O", 0.2038, 0.5077, 0.9102], ["O", 0.5285, 0.1332, 0.9132], ["O", 0.6863, 0.2627, 0.8061], ["Al", 0.5666, 0.2091, 0.7767], ["O", 0.4478, 0.7191, 0.8395], ["O", 0.7348, 0.4284, 0.907], ["Al", 0.3651, 0.3117, 0.9416], ["O", 0.8213, 0.666, 0.9613], ["O", 0.988, 0.4705, 0.8581], ["Al", 0.1067, 0.8261, 0.9083], ["O", 0.9328, 0.9609, 0.9633], ["O", 0.7248, 0.7606, 0.7015], ["O", 0.3645, 0.1615, 0.9594], ["Al", 0.1496, 0.6395, 0.667], ["Al", 0.4147, 0.847, 0.6734], ["Sr", 0.4008, 0.9044, 0.741], ["O", 0.6865, 0.6751, 0.8285], ["Al", 0.5417, 0.6377, 0.8503], ["Al", 0.704, 0.6747, 0.6674], ["O", 0.5142, 0.8535, 0.9078], ["Al", 0.1661, 0.1753, 0.6634], ["O", 0.6028, 0.1772, 0.7018], ["O", 0.8369, 0.1807, 0.9622], ["O", 0.7139, 0.6514, 0.9146], ["O", 0.8526, 0.5627, 0.7345], ["O", 0.0227, 0.4889, 0.9619], ["Al", 0.7054, 0.7411, 0.7934], ["O", 0.5571, 0.6404, 0.774], ["O", 0.0269, 0.257, 0.8727], ["O", 0.4329, 0.1498, 0.8044], ["O", 0.3384, 0.2421, 0.6483], ["O", 0.8602, 0.7259, 0.647], ["Al", 0.982, 0.3477, 0.6673], ["Al", 0.2756, 0.1558, 0.8078], ["Al", 0.0321, 0.8984, 0.7732], ["O", 0.5682, 0.3221, 0.7509], ["Al", 0.1618, 0.5953, 0.9357], ["O", 0.1267, 0.8486, 0.7495], ["O", 0.5086, 0.0049, 0.651], ["O", 0.8754, 0.6151, 0.8658], ["O", 0.092, 0.2753, 0.6492], ["O", 0.4911, 0.9746, 0.9616], ["O", 0.0655, 0.0037, 0.6473], ["O", 0.0022, 0.6327, 0.6869], ["O", 0.3357, 0.2702, 0.905], ["Al", 0.814, 0.8041, 0.9388], ["O", 0.9142, 0.3573, 0.9123], ["O", 0.1378, 0.4794, 0.6876], ["Al", 0.7802, 0.8819, 0.8413], ["O", 0.5421, 0.8831, 0.6994], ["O", 0.452, 0.3403, 0.6999], ["O", 0.3263, 0.6996, 0.6498], ["O", 0.1728, 0.9149, 0.8745], ["O", 0.6275, 0.7996, 0.9611], ["Al", 0.6462, 0.1731, 0.6648], ["Sr", 0.6145, 0.5498, 0.7327], ["Al", 0.0653, 0.3405, 0.9061], ["O", 0.6788, 0.7724, 0.8736], ["Al", 0.5243, 0.8642, 0.8143], ["O", 0.8643, 0.7765, 0.7811], ["O", 0.1117, 0.7417, 0.8302], ["O", 0.5163, 0.2593, 0.8611], ["Al", 0.8411, 0.4992, 0.6984], ["O", 0.1477, 0.7941, 0.6458], ["O", 0.8592, 0.3441, 0.6975], ["Al", 0.4062, 0.0467, 0.9392], ["O", 0.5094, 0.9889, 0.8351], ["O", 0.7204, 0.2273, 0.863], ["O", 0.5313, 0.4555, 0.955], ["Sr", 0.1934, 0.437, 0.8405], ["O", 0.0592, 0.6464, 0.9119], ["O", 0.1053, 0.5946, 0.7405], ["Al", 0.3947, 0.6281, 0.7741], ["O", 0.0872, 0.3094, 0.7403], ["Al", 0.164, 0.4861, 0.7243], ["Al", 0.4837, 0.2268, 0.7196], ["Al", 0.4939, 0.8256, 0.9453], ["O", 0.9559, 0.8401, 0.9109], ["O", 0.6133, 0.2969, 0.6473], ["O", 0.2717, 0.3492, 0.9667], ["Al", 0.6999, 0.5133, 0.9381], ["O", 0.2472, 0.899, 0.9315], ["O", 0.332, 0.075, 0.7265], ["O", 0.8616, 0.3258, 0.7569], ["O", 0.1246, 0.1427, 0.7004], ["O", 0.3204, 0.6894, 0.9582], ["Al", 0.868, 0.2101, 0.8543], ["O", 0.6888, 0.8387, 0.6534], ["O", 0.7038, 0.5137, 0.683], ["Sr", 0.3388, 0.8267, 0.8693], ["O", 0.266, 0.2464, 0.7786], ["O", 0.7989, 0.9535, 0.9198], ["O", 0.9297, 0.2475, 0.8185], ["Al", 0.3892, 0.3067, 0.8681], ["O", 0.8234, 0.0783, 0.7139], ["O", 0.426, 0.7942, 0.7828], ["O", 0.5468, 0.5355, 0.6483], ["O", 0.0206, 0.4933, 0.6444], ["O", 0.1275, 0.9794, 0.8065], ["O", 0.9309, 0.877, 0.8525], ["Al", 0.8585, 0.3434, 0.9479], ["Al", 0.0948, 0.7399, 0.7177], ["Al", 0.9408, 0.5147, 0.7587], ["O", 0.0558, 0.2097, 0.9284], ["Al", 0.9653, 0.5813, 0.8341], ["Al", 0.9062, 0.0853, 0.944], ["O", 0.7007, 0.8944, 0.8085]]}, "structure_after_r2scan": {"lattice_angstrom": [[9.567, 5.524, 0.0], [-9.567, 5.524, 0.0], [0.0, 0.0, 46.04]], "sites_fractional": [["Ga", 0.0006, 0.502, 0.6059], ["Ga", 0.1672, 0.8316, 0.6072], ["Ga", 0.0056, 0.0011, 0.6088], ["Ga", 0.1562, 0.3301, 0.6103], ["Ga", 0.3328, 0.671, 0.6103], ["Ga", 0.3344, 0.1774, 0.61], ["Ga", 0.5023, 0.508, 0.609], ["Ga", 0.6707, 0.839, 0.6133], ["Ga", 0.4979, 0.0006, 0.6101], ["Ga", 0.6616, 0.333, 0.6081], ["Ga", 0.8357, 0.6737, 0.6079], ["Ga", 0.8314, 0.1703, 0.6102], ["N", 0.1694, 0.6677, 0.5933], ["N", 0.334, 0.0066, 0.5968], ["N", 0.1667, 0.1709, 0.5948], ["N", 0.3287, 0.4999, 0.5978], ["N", 0.5032, 0.8361, 0.5968], ["N", 0.4999, 0.3402, 0.5946], ["N", 0.6684, 0.6749, 0.5953], ["N", 0.8363, 0.004, 0.5977], ["N", 0.6638, 0.1663, 0.5953], ["N", 0.8301, 0.5019, 0.5959], ["N", 0.0024, 0.8357, 0.5936], ["N", 0.9951, 0.3312, 0.594], ["Ga", 0.1678, 0.667, 0.5521], ["Ga", 0.334, 0.0017, 0.5536], ["Ga", 0.1668, 0.1674, 0.553], ["Ga", 0.332, 0.4997, 0.5541], ["Ga", 0.5011, 0.8337, 0.554], ["Ga", 0.4996, 0.3342, 0.5528], ["Ga", 0.6668, 0.6685, 0.5533], ["Ga", 0.8333, 0.0002, 0.5542], ["Ga", 0.6665, 0.1662, 0.5531], ["Ga", 0.8324, 0.5003, 0.553], ["Ga", 0.0004, 0.8339, 0.5522], ["Ga", 0.9994, 0.332, 0.5525], ["N", 0.0, 0.5, 0.5391], ["N", 0.1667, 0.8333, 0.5391], ["N", 0.0, 0.0, 0.5391], ["N", 0.1667, 0.3333, 0.5391], ["N", 0.3333, 0.6667, 0.5391], ["N", 0.3333, 0.1667, 0.5391], ["N", 0.5, 0.5, 0.5391], ["N", 0.6667, 0.8333, 0.5391], ["N", 0.5, 0.0, 0.5391], ["N", 0.6667, 0.3333, 0.5391], ["N", 0.8333, 0.6667, 0.5391], ["N", 0.8333, 0.1667, 0.5391], ["Ga", 0.0, 0.5, 0.4966], ["Ga", 0.1667, 0.8333, 0.4966], ["Ga", 0.0, 0.0, 0.4966], ["Ga", 0.1667, 0.3333, 0.4966], ["Ga", 0.3333, 0.6667, 0.4966], ["Ga", 0.3333, 0.1667, 0.4966], ["Ga", 0.5, 0.5, 0.4966], ["Ga", 0.6667, 0.8333, 0.4966], ["Ga", 0.5, 0.0, 0.4966], ["Ga", 0.6667, 0.3333, 0.4966], ["Ga", 0.8333, 0.6667, 0.4966], ["Ga", 0.8333, 0.1667, 0.4966], ["N", 0.1667, 0.6667, 0.4827], ["N", 0.3333, 1.0, 0.4827], ["N", 0.1667, 0.1667, 0.4827], ["N", 0.3333, 0.5, 0.4827], ["N", 0.5, 0.8333, 0.4827], ["N", 0.5, 0.3333, 0.4827], ["N", 0.6667, 0.6667, 0.4827], ["N", 0.8333, 1.0, 0.4827], ["N", 0.6667, 0.1667, 0.4827], ["N", 0.8333, 0.5, 0.4827], ["N", 0.0, 0.8333, 0.4827], ["N", 1.0, 0.3333, 0.4827], ["Ga", 0.1667, 0.6667, 0.4402], ["Ga", 0.3333, 1.0, 0.4402], ["Ga", 0.1667, 0.1667, 0.4402], ["Ga", 0.3333, 0.5, 0.4402], ["Ga", 0.5, 0.8333, 0.4402], ["Ga", 0.5, 0.3333, 0.4402], ["Ga", 0.6667, 0.6667, 0.4402], ["Ga", 0.8333, 1.0, 0.4402], ["Ga", 0.6667, 0.1667, 0.4402], ["Ga", 0.8333, 0.5, 0.4402], ["Ga", 0.0, 0.8333, 0.4402], ["Ga", 1.0, 0.3333, 0.4402], ["N", 0.0, 0.5, 0.4263], ["N", 0.1667, 0.8333, 0.4263], ["N", 0.0, 0.0, 0.4263], ["N", 0.1667, 0.3333, 0.4263], ["N", 0.3333, 0.6667, 0.4263], ["N", 0.3333, 0.1667, 0.4263], ["N", 0.5, 0.5, 0.4263], ["N", 0.6667, 0.8333, 0.4263], ["N", 0.5, 0.0, 0.4263], ["N", 0.6667, 0.3333, 0.4263], ["N", 0.8333, 0.6667, 0.4263], ["N", 0.8333, 0.1667, 0.4263], ["Ga", 0.0, 0.5, 0.3838], ["Ga", 0.1667, 0.8333, 0.3838], ["Ga", 0.0, 0.0, 0.3838], ["Ga", 0.1667, 0.3333, 0.3838], ["Ga", 0.3333, 0.6667, 0.3838], ["Ga", 0.3333, 0.1667, 0.3838], ["Ga", 0.5, 0.5, 0.3838], ["Ga", 0.6667, 0.8333, 0.3838], ["Ga", 0.5, 0.0, 0.3838], ["Ga", 0.6667, 0.3333, 0.3838], ["Ga", 0.8333, 0.6667, 0.3838], ["Ga", 0.8333, 0.1667, 0.3838], ["N", 0.1667, 0.6667, 0.3699], ["N", 0.3333, 1.0, 0.3699], ["N", 0.1667, 0.1667, 0.3699], ["N", 0.3333, 0.5, 0.3699], ["N", 0.5, 0.8333, 0.3699], ["N", 0.5, 0.3333, 0.3699], ["N", 0.6667, 0.6667, 0.3699], ["N", 0.8333, 1.0, 0.3699], ["N", 0.6667, 0.1667, 0.3699], ["N", 0.8333, 0.5, 0.3699], ["N", 0.0, 0.8333, 0.3699], ["N", 1.0, 0.3333, 0.3699], ["H", 0.3333, 1.0, 0.3477], ["H", 0.1667, 0.1667, 0.3477], ["H", 0.3333, 0.5, 0.3477], ["H", 0.5, 0.8333, 0.3477], ["H", 0.6667, 0.6667, 0.3477], ["H", 0.6667, 0.1667, 0.3477], ["H", 0.8333, 0.5, 0.3477], ["H", 0.0, 0.8333, 0.3477], ["H", 1.0, 0.3333, 0.3477], ["Ga", 0.0038, 0.4971, 0.0014], ["Ga", 0.1672, 0.8327, 0.0063], ["Ga", 0.9927, 0.9916, 0.0011], ["Ga", 0.179, 0.3324, 0.9994], ["Ga", 0.3338, 0.6663, 0.9992], ["Ga", 0.3344, 0.1652, 0.9987], ["Ga", 0.4896, 0.4849, 0.9932], ["Ga", 0.661, 0.8224, 0.0], ["Ga", 0.5027, 0.9962, 0.001], ["Ga", 0.6706, 0.3355, 0.9995], ["Ga", 0.8302, 0.6596, 0.0005], ["Ga", 0.8325, 0.1628, 0.0023], ["N", 0.168, 0.6661, 0.0141], ["N", 0.3349, 0.9987, 0.0139], ["N", 0.1635, 0.1568, 0.0135], ["N", 0.3383, 0.5059, 0.0139], ["N", 0.4981, 0.8296, 0.0147], ["N", 0.5011, 0.3306, 0.013], ["N", 0.6604, 0.6551, 0.0129], ["N", 0.8268, 0.9937, 0.0148], ["N", 0.6665, 0.1666, 0.0139], ["N", 0.8385, 0.4987, 0.0149], ["N", 0.9985, 0.8284, 0.0144], ["N", 0.0066, 0.3294, 0.0137], ["Ga", 0.1675, 0.6653, 0.0571], ["Ga", 0.3351, 0.0021, 0.0569], ["Ga", 0.1666, 0.1658, 0.056], ["Ga", 0.3358, 0.5015, 0.0557], ["Ga", 0.4999, 0.8323, 0.0565], ["Ga", 0.5006, 0.3348, 0.0553], ["Ga", 0.6639, 0.6637, 0.0552], ["Ga", 0.8315, 0.9986, 0.0567], ["Ga", 0.6666, 0.1675, 0.0564], ["Ga", 0.8336, 0.4999, 0.0567], ["Ga", 0.9981, 0.8325, 0.0572], ["Ga", 0.0019, 0.3326, 0.0563], ["N", 0.0, 0.5, 0.0703], ["N", 0.1667, 0.8333, 0.0703], ["N", 0.0, 0.0, 0.0703], ["N", 0.1667, 0.3333, 0.0703], ["N", 0.3333, 0.6667, 0.0703], ["N", 0.3333, 0.1667, 0.0703], ["N", 0.5, 0.5, 0.0703], ["N", 0.6667, 0.8333, 0.0703], ["N", 0.5, 0.0, 0.0703], ["N", 0.6667, 0.3333, 0.0703], ["N", 0.8333, 0.6667, 0.0703], ["N", 0.8333, 0.1667, 0.0703], ["Ga", 0.0, 0.5, 0.1128], ["Ga", 0.1667, 0.8333, 0.1128], ["Ga", 0.0, 0.0, 0.1128], ["Ga", 0.1667, 0.3333, 0.1128], ["Ga", 0.3333, 0.6667, 0.1128], ["Ga", 0.3333, 0.1667, 0.1128], ["Ga", 0.5, 0.5, 0.1128], ["Ga", 0.6667, 0.8333, 0.1128], ["Ga", 0.5, 0.0, 0.1128], ["Ga", 0.6667, 0.3333, 0.1128], ["Ga", 0.8333, 0.6667, 0.1128], ["Ga", 0.8333, 0.1667, 0.1128], ["N", 0.1667, 0.6667, 0.1267], ["N", 0.3333, 1.0, 0.1267], ["N", 0.1667, 0.1667, 0.1267], ["N", 0.3333, 0.5, 0.1267], ["N", 0.5, 0.8333, 0.1267], ["N", 0.5, 0.3333, 0.1267], ["N", 0.6667, 0.6667, 0.1267], ["N", 0.8333, 1.0, 0.1267], ["N", 0.6667, 0.1667, 0.1267], ["N", 0.8333, 0.5, 0.1267], ["N", 0.0, 0.8333, 0.1267], ["N", 1.0, 0.3333, 0.1267], ["Ga", 0.1667, 0.6667, 0.1692], ["Ga", 0.3333, 1.0, 0.1692], ["Ga", 0.1667, 0.1667, 0.1692], ["Ga", 0.3333, 0.5, 0.1692], ["Ga", 0.5, 0.8333, 0.1692], ["Ga", 0.5, 0.3333, 0.1692], ["Ga", 0.6667, 0.6667, 0.1692], ["Ga", 0.8333, 1.0, 0.1692], ["Ga", 0.6667, 0.1667, 0.1692], ["Ga", 0.8333, 0.5, 0.1692], ["Ga", 0.0, 0.8333, 0.1692], ["Ga", 1.0, 0.3333, 0.1692], ["N", 0.0, 0.5, 0.1831], ["N", 0.1667, 0.8333, 0.1831], ["N", 0.0, 0.0, 0.1831], ["N", 0.1667, 0.3333, 0.1831], ["N", 0.3333, 0.6667, 0.1831], ["N", 0.3333, 0.1667, 0.1831], ["N", 0.5, 0.5, 0.1831], ["N", 0.6667, 0.8333, 0.1831], ["N", 0.5, 0.0, 0.1831], ["N", 0.6667, 0.3333, 0.1831], ["N", 0.8333, 0.6667, 0.1831], ["N", 0.8333, 0.1667, 0.1831], ["Ga", 0.0, 0.5, 0.2256], ["Ga", 0.1667, 0.8333, 0.2256], ["Ga", 0.0, 0.0, 0.2256], ["Ga", 0.1667, 0.3333, 0.2256], ["Ga", 0.3333, 0.6667, 0.2256], ["Ga", 0.3333, 0.1667, 0.2256], ["Ga", 0.5, 0.5, 0.2256], ["Ga", 0.6667, 0.8333, 0.2256], ["Ga", 0.5, 0.0, 0.2256], ["Ga", 0.6667, 0.3333, 0.2256], ["Ga", 0.8333, 0.6667, 0.2256], ["Ga", 0.8333, 0.1667, 0.2256], ["N", 0.1667, 0.6667, 0.2395], ["N", 0.3333, 1.0, 0.2395], ["N", 0.1667, 0.1667, 0.2395], ["N", 0.3333, 0.5, 0.2395], ["N", 0.5, 0.8333, 0.2395], ["N", 0.5, 0.3333, 0.2395], ["N", 0.6667, 0.6667, 0.2395], ["N", 0.8333, 1.0, 0.2395], ["N", 0.6667, 0.1667, 0.2395], ["N", 0.8333, 0.5, 0.2395], ["N", 0.0, 0.8333, 0.2395], ["N", 1.0, 0.3333, 0.2395], ["H", 0.3333, 1.0, 0.2617], ["H", 0.1667, 0.1667, 0.2617], ["H", 0.3333, 0.5, 0.2617], ["H", 0.5, 0.8333, 0.2617], ["H", 0.6667, 0.6667, 0.2617], ["H", 0.6667, 0.1667, 0.2617], ["H", 0.8333, 0.5, 0.2617], ["H", 0.0, 0.8333, 0.2617], ["H", 1.0, 0.3333, 0.2617], ["O", 0.6098, 0.0972, 0.7553], ["O", 0.812, 0.1982, 0.6502], ["O", 0.4321, 0.4638, 0.8604], ["O", 0.7335, 0.3717, 0.9612], ["Al", 0.0911, 0.8723, 0.8392], ["Al", 0.9273, 0.4993, 0.8895], ["Al", 0.6388, 0.2604, 0.8896], ["O", 0.9341, 0.4947, 0.7981], ["Al", 0.1513, 0.0067, 0.7226], ["Al", 0.5226, 0.3744, 0.6661], ["Al", 0.8567, 0.3044, 0.796], ["O", 0.3271, 0.5212, 0.7408], ["Al", 0.0246, 0.8303, 0.6625], ["Al", 0.567, 0.1596, 0.8345], ["Al", 0.7446, 0.1916, 0.7278], ["O", 0.7794, 0.009, 0.8619], ["O", 0.2557, 0.1939, 0.8442], ["Al", 0.831, 0.7209, 0.8818], ["O", 0.2472, 0.4814, 0.7919], ["O", 0.032, 0.0192, 0.7485], ["Al", 0.699, 0.8957, 0.6928], ["O", 0.0612, 0.8665, 0.6988], ["O", 0.257, 0.7739, 0.6965], ["Al", 0.2273, 0.3588, 0.7655], ["Al", 0.9969, 0.1289, 0.7264], ["Al", 0.6793, 0.9034, 0.892], ["Sr", 0.0945, 0.0763, 0.8877], ["O", 0.211, 0.4979, 0.9109], ["O", 0.5412, 0.1378, 0.9145], ["O", 0.6872, 0.2538, 0.8062], ["Al", 0.5659, 0.2022, 0.7771], ["O", 0.4547, 0.7093, 0.8386], ["O", 0.7478, 0.4262, 0.9067], ["Al", 0.3748, 0.3096, 0.9414], ["O", 0.8292, 0.6626, 0.961], ["O", 0.01, 0.4748, 0.8581], ["Al", 0.1163, 0.8217, 0.9081], ["O", 0.9352, 0.9551, 0.963], ["O", 0.7168, 0.7526, 0.7018], ["O", 0.3703, 0.1593, 0.9594], ["Al", 0.1476, 0.6354, 0.6674], ["Al", 0.4121, 0.8448, 0.6738], ["Sr", 0.3931, 0.8953, 0.7421], ["O", 0.6933, 0.6684, 0.8286], ["Al", 0.547, 0.6278, 0.8502], ["Al", 0.7001, 0.6689, 0.6679], ["O", 0.5155, 0.8472, 0.9072], ["Al", 0.1644, 0.1709, 0.6637], ["O", 0.602, 0.1752, 0.7021], ["O", 0.8391, 0.1755, 0.9615], ["O", 0.7236, 0.6467, 0.9142], ["O", 0.8512, 0.5535, 0.7347], ["O", 0.0265, 0.4839, 0.9615], ["Al", 0.705, 0.7299, 0.7933], ["O", 0.5523, 0.6256, 0.7755], ["O", 0.0269, 0.2436, 0.8733], ["O", 0.4327, 0.1404, 0.8048], ["O", 0.3363, 0.2375, 0.6484], ["O", 0.8559, 0.722, 0.6471], ["Al", 0.9821, 0.3444, 0.6675], ["Al", 0.2759, 0.1471, 0.8081], ["Al", 0.0293, 0.8912, 0.7731], ["O", 0.5621, 0.3128, 0.7514], ["Al", 0.1673, 0.5872, 0.9356], ["O", 0.1241, 0.843, 0.7492], ["O", 0.5077, 0.0029, 0.6512], ["O", 0.8853, 0.6091, 0.8651], ["O", 0.0911, 0.2716, 0.6492], ["O", 0.4945, 0.9713, 0.9615], ["O", 0.0629, 0.9999, 0.6472], ["O", 0.9982, 0.6253, 0.6867], ["O", 0.3405, 0.2643, 0.905], ["Al", 0.8248, 0.7993, 0.9381], ["O", 0.9232, 0.3531, 0.9119], ["O", 0.1376, 0.4757, 0.6877], ["Al", 0.7823, 0.8703, 0.8411], ["O", 0.5387, 0.8801, 0.6997], ["O", 0.4494, 0.3343, 0.7001], ["O", 0.3245, 0.699, 0.6497], ["O", 0.1788, 0.9061, 0.8738], ["O", 0.6276, 0.7971, 0.9609], ["Al", 0.647, 0.1713, 0.6653], ["Sr", 0.6128, 0.542, 0.7335], ["Al", 0.0713, 0.3322, 0.9062], ["O", 0.6817, 0.7619, 0.8737], ["Al", 0.5296, 0.8569, 0.814], ["O", 0.8617, 0.7654, 0.7799], ["O", 0.1184, 0.7388, 0.8283], ["O", 0.5233, 0.2519, 0.8614], ["Al", 0.838, 0.4916, 0.6986], ["O", 0.1423, 0.7894, 0.6457], ["O", 0.8571, 0.3376, 0.6971], ["Al", 0.4134, 0.0463, 0.939], ["O", 0.5121, 0.9792, 0.835], ["O", 0.7289, 0.2217, 0.863], ["O", 0.541, 0.4526, 0.9541], ["Sr", 0.1961, 0.4132, 0.8397], ["O", 0.0719, 0.6431, 0.9114], ["O", 0.1038, 0.5882, 0.7403], ["Al", 0.3925, 0.6195, 0.7748], ["O", 0.0867, 0.3032, 0.74], ["Al", 0.1646, 0.4809, 0.7244], ["Al", 0.4797, 0.2199, 0.7198], ["Al", 0.4956, 0.8224, 0.9449], ["O", 0.965, 0.8341, 0.9107], ["O", 0.6114, 0.2929, 0.6473], ["O", 0.2908, 0.3527, 0.9683], ["Al", 0.7093, 0.5096, 0.9377], ["O", 0.2532, 0.8999, 0.9318], ["O", 0.3276, 0.0671, 0.7253], ["O", 0.8593, 0.3166, 0.7571], ["O", 0.1196, 0.1343, 0.7003], ["O", 0.323, 0.686, 0.9581], ["Al", 0.869, 0.1938, 0.8542], ["O", 0.685, 0.8341, 0.6536], ["O", 0.7018, 0.5086, 0.6832], ["Sr", 0.3323, 0.8029, 0.867], ["O", 0.265, 0.2425, 0.78], ["O", 0.8045, 0.946, 0.919], ["O", 0.9302, 0.2362, 0.8185], ["Al", 0.395, 0.2969, 0.8683], ["O", 0.8202, 0.0715, 0.7137], ["O", 0.4289, 0.7873, 0.7828], ["O", 0.5451, 0.53, 0.6483], ["O", 0.0227, 0.4897, 0.6442], ["O", 0.1262, 0.9725, 0.8062], ["O", 0.9353, 0.8697, 0.8527], ["Al", 0.8624, 0.339, 0.9471], ["Al", 0.0887, 0.7316, 0.7178], ["Al", 0.9402, 0.5059, 0.7588], ["O", 0.0621, 0.2038, 0.9294], ["Al", 0.9772, 0.5762, 0.8335], ["Al", 0.9078, 0.0785, 0.9435], ["O", 0.7047, 0.8852, 0.8081]]}, "definitions": "The barrier for holes is the channel's valence edge less the insulator's, and that for electrons is the insulator's conduction edge less the channel's. By our own rule, the glass's valence edge passes over one filled level for every 20 anions, which in oxides usually puts it 0.2 to 0.7 eV under the highest, and with nitrogen can put it further. Its conduction edge passes over up to as many empty levels that are spread over fewer than ten atoms.", "run_times": ["r²SCAN and HSE06 on the channel's crystal (4 atoms): 11 s on 16 vCPUs (Intel Xeon).", "melt, quench and vibrations of the glass with PET-MAD, 6 runs (120 atoms): 1,367 to 4,129 s each on 4 vCPUs (AMD EPYC, Intel Xeon).", "r²SCAN relaxation of the glass in the DFT code, 6 runs (120 atoms): 89 to 369 s each on 16 vCPUs (AMD EPYC, Intel Xeon).", "levels of the glass in the DFT code, once with HSE06 and twice with dielectric-dependent PBE0, 6 runs (120 atoms): 145 to 418 s each on 16 vCPUs (AMD EPYC, Intel Xeon).", "melt and quench of the insulator on the channel with PET-MAD, 10 runs (302 atoms): 867 to 3,947 s each on 16 vCPUs (AMD EPYC, Intel Xeon).", "r²SCAN relaxation of the stack in the DFT code, 10 runs (392 atoms): 369 to 1,184 s each on 16 vCPUs (Intel Xeon)."]}